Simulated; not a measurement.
{"formula": "PbMoCl6", "space_group": "C2/c", "property": "band gap", "method": {"name": "HSE06, without phonons or spin–orbit coupling", "program": "dft", "known_error": "In our one test on a magnet of a 4d or 5d metal HSE06's gap was about 2 eV wider than the measured one, and in 44 magnetic insulators of 3d metals it missed by 0.7 eV on average."}, "notes": ["Spin–orbit coupling, which is left out, may narrow this gap.", "In our tests on 186 insulators with lead, it took 0.3 eV off the gap in the median, and up to 1.4.", "An atomic sphere holds only a third to three quarters of a 4d or 5d ion's spin.", "Coordinates of k are in the reciprocal axes of the conventional cell.", "The remaining notes are on the crystal's structure and ground state.", "r²SCAN+U+rVV10 can choose the wrong magnetic order, or give one to a crystal that really has none."], "caution": "The crystal's structure or ground state is in some doubt; see the notes after the results.", "values": {"band_gap_eV": 1.54, "gap_type": "indirect, but nearly direct", "valence_top_at": "zone-boundary point k = (1, 0, 0.5)", "conduction_bottom_at": "zone-boundary point k = (1, 0, 0)", "least_direct_gap_eV": 1.56, "least_direct_gap_at": "zone-boundary point k = (1, 0, 0)", "band_gap_with_spin_orbit_eV": null, "sizes_of_the_largest_moments_within_atomic_spheres_μB": {"Mo": 1.36}}, "structure": {"cell": {"a": 9.847, "b": 8.295, "c": 10.033, "beta": 88.84}, "sites": [["Pb", "4e", 0, 0.0242, 0.25], ["Mo", "4c", 0.25, 0.25, 0], ["Cl", "8f", 0.0351, 0.3276, 0.0877], ["Cl", "8f", 0.1719, 0.2824, 0.7787], ["Cl", "8f", 0.1767, 0.0301, 0.5016]], "relaxed_in": "r²SCAN+U+rVV10 (U = 2.7 eV on Mo)", "starting_structure": "a calculated one from the Alexandria database"}, "ground_state": {"method": "r²SCAN+U+rVV10", "program": "dft", "energy_above_hull_meV_per_atom": 1, "band_gap_eV": 1.23, "band_gap_with_spin_orbit_eV": 1.22, "magnetic_order": "antiferromagnetic"}, "notes_on_the_results": {"notes": ["HSE06 with spin–orbit coupling isn't set up here for magnets. The change that the coupling makes in r²SCAN+U+rVV10 would leave a gap of 1.53 eV, but what it does to this partly filled shell there needn't hold in HSE06.", "The remaining notes are on the crystal's structure and ground state.", "The crystal's relaxation moved far from the starting structure.", "The gap in r²SCAN+U+rVV10 may be too narrow, but a U on Mo or W can also open a gap in a crystal that is really a metal."]}, "run_times": {"this_property": ["HSE06 single point with band energies, 2 runs (16 atoms, 18 k-points, spin-polarised): 86 s (bands at 5 k-points) and 99 s (bands at 7 k-points) on 16 vCPUs (Intel Xeon).", "PBEsol+U single point, 2 runs (16 atoms, 9 k-points, spin-polarised): 9 to 12 s each on 4 vCPUs (Intel Xeon).", "PBEsol+U search for the lowest filling of the orbitals (16 atoms, 9 k-points, spin-polarised, light settings): 65 s on 4 vCPUs (Intel Xeon).", "Together these used 55 vCPU-minutes."]}}